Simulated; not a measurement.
{"formula": "Mg2GeS4", "space_group": "Pnma", "property": "point defect", "of": {"defect": "Fe on Mg's site", "site": ["Mg", "4a", 0, 0, 0]}, "method": {"name": "r²SCAN supercell at one k-point, searched from several starting structures in PBEsol, corrected for its size, and set against HSE06's band edges", "program": "VASP 6.6.1, with our DFT code for the band edges and the permittivity, and pydefect 0.10.1 for the correction", "known_error": "Twenty-nine levels of Ti to Cu, nearly all in tetrahedral semiconductors, were 0.2 eV from measured ones on average, but both in gaps of over 3.5 eV were 0.8 too high; formation energies were 0.5 eV off for Schottky and Frenkel pairs, nearly all in halides, and a like calculation of neutral oxygen vacancies was 0.8 eV off."}, "notes": ["The remaining notes are on the crystal's structure and ground state.", "The gap in r²SCAN is typically 20 to 30% too narrow, by our tests."], "caution": "Some of these results are doubtful; see the notes after them.", "structure": {"cell": {"a": 12.83, "b": 7.463, "c": 6.024}, "sites": [["Mg", "4a", 0, 0, 0], ["Mg", "4c", 0.2307, 0.25, 0.4957], ["Ge", "4c", 0.4107, 0.25, 0.913], ["S", "4c", 0.0685, 0.25, 0.744], ["S", "4c", 0.4075, 0.25, 0.2763], ["S", "8d", 0.167, 0.5179, 0.2492]], "relaxed_in": "r²SCAN", "starting_structure": "a calculated one from the Materials Project"}, "values": {"host_band_gap_eV": 3.5, "stable_charges": [2, 1, 0, -1], "transition_levels": [{"charges": "+2/+1", "above_valence_band_eV": 0.03, "below_conduction_band_eV": 3.46}, {"charges": "+1/0", "above_valence_band_eV": 1.19, "below_conduction_band_eV": 2.31}, {"charges": "0/-1", "above_valence_band_eV": 3.06, "below_conduction_band_eV": 0.44}], "formation_energy_with_fermi_level_at_valence_band_top_eV": {"+2": -1.0, "+1": -0.97, "0": 0.22, "-1": 3.28, "-2": 7.1}, "formation_energy_with_fermi_level_in_mid_gap_eV": 0.22, "growth_for_these_energies": {"favours_the_defect": "most", "chemical_potentials_from_elements_at_0_K_eV": {"Fe": -0.63, "Mg": -2.97}, "in_equilibrium_with": ["solid Fe₂GeS₄ from our own calculations"]}, "unpaired_electrons": {"+2": null, "+1": 5, "0": 4, "-1": 3}, "capture_of_a_carrier": {"charge_before": 1, "captures": "electron", "zero_phonon_line_eV": 2.31, "relaxation_energy_eV": 0.3, "mean_phonon_energy_meV": 39, "huang_rhys_factor": 7.5, "classical_barrier_to_nonradiative_capture_eV": 3.41, "emission_peak_if_radiative_eV": 2.01, "emission_width_at_300_K_eV": 0.32}}, "ground_state": {"method": "r²SCAN", "program": "our DFT code", "energy_above_hull_meV_per_atom": 0, "magnetic_order": "none"}, "notes_on_the_results": {"notes": ["Charges from +2 to −2 were calculated, in a supercell of 56 atoms whose images lie 9.6 Å apart. There, at one mean-value k-point, away from Γ, VASP relaxed 28 defect structures with PBEsol, and then, with r²SCAN, the best at each charge that the defect held. A relaxation stops, often at its first step in the second functional, once it is predicted to gain under 4 meV more in the first or 8 meV in the second, and that gain is counted. One that runs out of steps may have up to 50 meV left. The size correction (after Kumagai and Oba) uses a static permittivity of 8.8 to 10.0 by axis. Of two sites it is on the one that is lowest at a charge of 0, by 0.65 eV in PBEsol. Its other charges were started only there, and on another site its levels may differ.", "Aligned by the mean electrostatic potential, HSE06's valence-band top lies 0.46 eV below r²SCAN's, and its conduction-band bottom 0.24 eV above r²SCAN's, whose gap is 2.80 eV with the supercell's settings. Unless it is said below, a deep level stays put while those edges move, so its depth changes by that edge's shift.", "At a charge of 0, with four unpaired electrons and 93% of the atoms' spin on one Fe, it has 6 S at 2.52 to 2.56 Å, where Mg had 6 S at 2.58 to 2.62 Å. At a charge of −1, with three unpaired electrons and 91% of the atoms' spin on one Fe, it has 6 S at 2.45 to 2.57 Å, where Mg had 6 S at 2.58 to 2.62 Å. At a charge of +1, with five unpaired electrons and 85% of the atoms' spin on one Fe, it has 6 S at 2.51 Å, where Mg had 6 S at 2.58 to 2.62 Å. At a charge of +2, with two unpaired electrons and 89% of the atoms' spin on one Fe, it has 6 S at 2.35 to 2.41 Å, where Mg had 6 S at 2.58 to 2.62 Å.", "At a charge of +1 the defect can capture an electron from the conduction-band bottom, which frees 2.31 eV. The atoms then move, by 1.0 amu^½ Å in mass-weighted distance, and give 0.30 eV to phonons, so the emission peaks at 2.01 eV. Of that relaxation, 0.17 eV is the correction for the cell's size, mostly for the ions' polarisation beyond it. The motion and its forces are only those within the cell. By the forces that set off that motion, the phonons' mean energy is 39 meV, and so the Huang–Rhys factor is 7.5. That makes the band 0.25 eV wide at half its height in the cold, and 0.32 eV at 300 K. The two states' parabolas cross 3.4 eV up, which is the classical barrier to capture without light. Any error in HSE06's gap passes into these energies. Stiff modes rule the phonons' mean energy, so the Huang–Rhys factor is a lower bound. This isn't the light of a transition within Fe's own d or f shells, which wasn't calculated. The electron is taken from its band's edge, though by this method it first traps itself in this crystal, by perhaps 0.16 eV, which would lower the zero-phonon line by as much. In our tests in GaN, this method's emission peaks were 0.15 to 0.9 eV too low.", "Where Fe has a partly filled d or f shell, its levels are less sure, since r²SCAN misplaces such a shell. The spin isn't settled, since with four unpaired electrons the charge of +2 lies only about 0.04 eV higher than with two. That near the valence-band top, and at so high a charge, (+2/+1) may not lie in the gap at all, given the error of the correction for the cell's size.", "With the Fermi level less than 0.97 eV above the valence-band top, or less than 0.21 eV below the conduction-band bottom, its energy is below zero, so it would form until it had pushed the Fermi level back.", "The level (+2/+1) lies inside r²SCAN's own valence band, and would leave the gap if it moved with that edge to HSE06's. An electron that might trap itself beside it wasn't sought. Only the nearest neighbours are listed, so longer bonds may be left out. HSE06 often makes so wide a gap too narrow, by a few tenths of an eV or, in the widest, by over 2 eV, so levels may lie further from one edge or both than is given, and one just inside the true gap may be missed. The edges' error also passes into the formation energies of charged states, and of those with a shallow or localised carrier."]}, "run_times": {"this_property": ["Our DFT code, r²SCAN single point (28 atoms, 18 k-points): 12 s on 4 vCPUs (AMD EPYC).", "Our DFT code, HSE06 single point with band energies (28 atoms, 18 k-points, bands at 1 k-point): 98 s on 32 vCPUs (AMD EPYC).", "Our DFT code, r²SCAN single point with band energies (28 atoms, 32 k-points, bands at 4 k-points): 22 s on 4 vCPUs (AMD EPYC).", "Our DFT code, r²SCAN DFPT Γ-point phonons, permittivity and Born charges with their ground state (28 atoms, 36 k-points, further k-points of its own for the field's response): 2.9 min on 16 vCPUs (AMD EPYC).", "pydefect, finite-size charge corrections, 33 runs: 2 to 3 s each on 4 vCPUs, summing to 79 s.", "Its runs, timed or not, include those on the perfect crystal, and any on an element, but not those behind its hull of competing phases."]}}